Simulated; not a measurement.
{"fragment": "H", "formula": "H", "covered_by": "C*, 9 in the cell, or 5.9 a nm²", "face": "NbSi₂(10-12)", "about": "Part of a network of reactions for the thermal atomic layer deposition of NbSi2 on itself. The slab was cut from the crystal at rev-vdW-DF2's lattice (a = 4.810, c = 6.607 Å), and is 7.6 Å thick, with its lowest 52% of atoms held and Si outermost. In rev-vdW-DF2 it had the lowest surface energy, by only 1 to 3%, of 24 endings of 6 low-index faces that aren't polar, each in its smallest cell, at chemical potentials midway between those of the film's equilibria with its two neighbouring solids. In rev-vdW-DF2's tests of this slab with Cl, CO and an adatom, a finer k-mesh than the energies' moved an energy of adsorption by up to 0.006 eV (0.5%), a wider cell (where the site was the same) by 0.01 eV (1.0%), and more held layers by 0.03 eV (2.5%), where the percentages are of those energies' mean size.", "method": "Plane-wave PAW DFT in our DFT code. rev-vdW-DF2 made the structures and vibrations, from starts that learned potentials proposed, and r²SCAN+rVV10, optB88-vdW and RPBE are single points on those structures. optB88-vdW is close kin to rev-vdW-DF2, so their agreement shows little. RPBE has no dispersion, so it binds large fragments too weakly, to the slab and to each other. A star marks what is adsorbed. Energies are electronic, with no zero-point energy unless they say so. PET-MAD ran with D3 dispersion. The slab is Nb27Si60, with its lowest 45 atoms held, in a cell of 1.53 nm² by 22.5 Å, with a dipole correction. Its k-mesh is 2×2 shifted for structures and 3×3 shifted for energies, which are extrapolated from a Gaussian smearing of 0.2 eV. Each energy had a search for lower electronic states. rev-vdW-DF2's also tested for a magnet, and the other methods have spin only where it found one. In a bond or a structure the slab's atoms are marked (s) and the layer's (l), and z is from the slab's highest atom under the layer alone. Atoms count as bonded within 1.22 times the sum of their covalent radii plus 0.1 Å, and hollows of different stacking aren't told apart. Wavenumbers are with the slab held still, so by the reduced mass the stretch of a bond to one of its atoms is too low, by up to about half where that atom is much the lighter. The layer is held still too, so the stretch of a heavy atom's bond to one of its light atoms can be several times too low. The layer's copies are spectators, and whatever the equation names is added to them. Every structure has that same count, which stay whole on the slab but are arranged anew, and its energy is taken against the layer alone, as its own search arranged it, which needn't be the lowest way. What is added can squeeze the spectators into the rest of a small cell, which can cost more than on a wide face at this coverage. Only a metal atom that is added, bare or in a complex, may bond to spectators, and not if one of its ligands is their like. Any other bond to one counts as another species, and so as another step. Whether such a layer would form, or last at a process's temperature, isn't tested here.", "the_layer_alone_in_rev-vdW-DF2": {"copies_by_their_bonds": {"C to 1 Nb and 3 Si": 3, "C to 2 Nb and 3 Si": 3, "C to 2 Nb and 1 Si": 3}, "copies_under_a_slab_atom": 3, "it_rebuilds_the_face": "It moves atoms of the slab by up to about 1.2 Å."}, "known_errors": ["Against 9 binding energies of H, O and small molecules on Ru, Rh and Ir, derived from measurements, the mean absolute error was 0.33 eV (29% of the mean size) in rev-vdW-DF2, 0.49 (43%) in r²SCAN+rVV10, 0.33 (29%) in optB88-vdW and 0.29 (25%) in RPBE. In rev-vdW-DF2, all of them were too strong. RPBE's error is mostly that of NH₃ and two alkanes, which it binds too weakly or not at all. In rev-vdW-DF2, 7 differences between them of over 0.2 eV (0.61 on average) were 25% off, and 100% had the right sign. So rev-vdW-DF2 missed our pass mark (0.2 eV and 25%, with differences under 50% off and 85% right in sign). Trends between faces are barely tested. No measured case had a halogen, a precursor or a large ligand, or was on Mo or a compound.", "That check is of clean faces. Among spectators only two values were checked, water's binding among O on Ru and CO's barrier to burning among O on Rh (with 0.44 of a layer, against the measured 0.5), and the mean absolute error was 0.18 eV (20% of the mean size) in rev-vdW-DF2, 0.33 (37%) in r²SCAN+rVV10, 0.18 (21%) in optB88-vdW and 0.27 (30%) in RPBE. These are too few for a pass.", "A lower arrangement may exist. A fragment that is no step's reactant has seldom had such a start.", "Of 161 random states and tops on covered faces, a search twice as long from another seed found one lower by over 0.1 eV for 29 (18%), by 1.12 eV at most, and only a higher one for 25. It found one for 1 of the 2 that had none.", "In 14 random cases with no spin in the narrower cells, VASP's r²SCAN+rVV10 gave the saddles' heights over their two ends within 0.008 eV of this program's on average (1.0% of their mean size), and 0.04 eV at worst."], "search": "The learned potential PET-MAD relaxed 118 starts, and then 64 changes to the lowest. Some were set aside, as two spectators came within bonding distance (20 starts); one of the slab's atoms left its site (3 starts); it bonded to a spectator (3 starts). Another learned potential relaxed the lowest again. DFT relaxed 5 of the proposed structures.", "reaction": "0.5 H2(g) → H*", "its_energy_eV": {"covered": {"r²SCAN+rVV10": -0.38, "optB88-vdW": -0.25, "RPBE": -0.22, "signs": "agree"}, "clean": {"rev-vdW-DF2": -0.45, "r²SCAN+rVV10": -0.54, "optB88-vdW": -0.42, "RPBE": -0.32}}, "rise_from_the_clean_face_eV": {"r²SCAN+rVV10": 0.16, "optB88-vdW": 0.18, "RPBE": 0.1, "signs": "agree"}, "in_rev-vdW-DF2": {"bonded": "H to 1 Nb and 1 Si", "bonded_on_the_clean_face": "H to 1 Nb and 1 Si", "bonds_to_the_slab_Å": {"H1–Si(s)": [1.69], "H1–Nb(s)": [1.93]}, "bader_charge_e": -0.54, "work_function_eV": {"the_layer_alone": 4.93, "with_it": 4.91}, "wavenumbers_cm-1": "447 1199 1256", "to_the_nearest_spectators_Å": ["H1–C(l) 2.58", "H1–C(l) 3.65", "H1–C(l) 4.07"], "structure_Å": "H1 0.00 0.00 0.70; Nb(s) 0.48 -0.55 -1.08; Si(s) 0.61 1.57 0.77; C(l) 1.72 1.37 -0.64; C(l) -2.68 2.07 -0.66; C(l) -3.15 -2.47 -0.01"}, "doubts": ["Some of these results are doubtful; see the notes after them."], "notes_on_the_results": {"doubts": ["H*, with the layer, moves an atom of the slab by about 1.48 Å, so it doesn't simply lie on the face as that was cut.", "The layer itself may not last. In rev-vdW-DF2 a structure of it in which one of the slab's atoms left its site lay 0.12 eV lower, and was set aside."]}, "run_times": ["a search for a fragment's layers with the learned potential PET-MAD (105 atoms): 4,104 s on 16 vCPUs (AMD EPYC).", "anneals by molecular dynamics, and relaxations with a learned potential, and not DFT (96 atoms): 135 s on one shared H100.", "relaxations with a learned potential, and not DFT, 2 runs (96 to 97 atoms): 1 to 2 s each on one shared H100.", "rev-vdW-DF2 relaxation of a slab in our DFT code, 10 runs (96 to 97 atoms): 58 to 255 s each on 16 vCPUs (AMD EPYC, Intel Xeon).", "rev-vdW-DF2 single point on a slab in our DFT code, with a search for lower electronic states, 5 runs (96 to 97 atoms): 22 to 653 s each on 16 vCPUs (AMD EPYC, Intel Xeon).", "a search for a fragment's poses with the learned potential PET-MAD (88 atoms): 64 s on 16 vCPUs (AMD EPYC).", "a search for a fragment's poses among spectators with the learned potential PET-MAD (97 atoms): 492 s on 16 vCPUs (AMD EPYC).", "r²SCAN+rVV10 single point on a slab in our DFT code, with a search for lower electronic states, 3 runs (96 to 97 atoms): 196 to 587 s each on 16 vCPUs (AMD EPYC, Intel Xeon).", "optB88-vdW single point on a slab in our DFT code, with a search for lower electronic states, 3 runs (96 to 97 atoms): 60 to 76 s each on 16 vCPUs (AMD EPYC, Intel Xeon).", "RPBE single point on a slab in our DFT code, with a search for lower electronic states, 3 runs (96 to 97 atoms): 34 to 65 s each on 16 vCPUs (AMD EPYC, Intel Xeon).", "rev-vdW-DF2 force constants of an adsorbate by finite differences in our DFT code (97 atoms): 210 s on 16 vCPUs (Intel Xeon)."]}